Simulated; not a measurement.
{"formula": "CaCu6Zn6", "space_group": "Immm", "property": "optical response and colour of a metal", "method": {"name": "r²SCAN", "program": "dft", "known_error": "In our tests on 21 metals, its reflectance near 633 nm missed the measured one by 4 percentage points in the median, but by 19 to 28 in copper, TiN and AuAl₂, and in an earlier test by 38 in VN."}, "notes": ["The spectrum is that of independent particles, without local fields or spin–orbit coupling. The free electrons' damping isn't calculated, but taken as 0.1 eV. The transitions between bands are smeared by 0.1 eV, and their lifetimes, which would smooth peaks and dips, are left out.", "A reflectance is a flat surface's at normal incidence, and the colour is that of its mirror reflection in daylight. They and ε are means over polarisations. The film is free-standing and has that mean ε, and the sunlight is AM1.5G. The sphere is far smaller than the wavelength, and a value for a range is a mean over photon energy.", "r²SCAN puts the filled d bands of Cu too high, so any transitions from them begin too low, in a true metal by some tenths of an eV.", "The lowest plasmon is taken as the first energy at which ε₁ rises through zero with an ε₂ under 2, or under 5 if that zero is sharp. The strongest peak of energy loss can lie far higher. Over 8 eV ε₁ often grazes zero, so the plasmon can be many eV wide, and another zero could have counted. Its energy hasn't been tested against measurement."], "values": {"unscreened_plasma_energy_of_free_electrons_eV": 5.64, "least_unscreened_plasma_energy_over_polarisations_eV": 5.28, "polarisation_of_plasmon_and_onset": "along b", "lowest_plasmon_eV": 11.61, "interband_onset_eV": null, "reflectance_percent": {"450 nm": 69, "550 nm": 77, "633 nm": 82, "650 nm": 83}, "permittivity_at_633_nm": {"ε1": -20, "ε2": 11}, "interband_ε2": {"0.5 eV": 168, "0.75 eV": 89, "1 eV": 51, "1.25 eV": 33, "1.5 eV": 21, "2 eV": 10, "3 eV": 6.1, "5 eV": 5.4}, "plasmonic_quality_−ε1/ε2_at_633_nm": 1.9, "colour_CIELAB": {"L*": 91, "a*": 0, "b*": 6, "C*": 6}, "sunlight_absorbed_by_an_opaque_piece_percent": 19, "daylight_through_a_10_nm_film_percent": 31, "width_of_hyperbolic_range_eV": 0.0, "absorption_of_a_small_sphere_in_water_um2_per_um3": {"400 to 700 nm": 19, "700 to 1350 nm": 1.8}, "mean_interband_ε2_from_800_to_2500_nm": 65}, "structure": {"cell": {"a": 4.881, "b": 8.558, "c": 8.711}, "sites": [["Ca", "2a", 0, 0, 0], ["Cu", "4h", 0, 0.2705, 0.5], ["Cu", "8k", 0.25, 0.25, 0.25], ["Zn", "4g", 0, 0.3481, 0], ["Zn", "4i", 0, 0, 0.3518], ["Zn", "4j", 0.5, 0, 0.2084]], "relaxed_in": "r²SCAN", "starting_structure": "a calculated one from the Alexandria database"}, "ground_state": {"method": "r²SCAN", "program": "dft", "energy_above_hull_meV_per_atom": 12, "magnetic_order": "none"}, "notes_on_the_results": {"notes": ["The free electrons' plasma energy is 5.64 eV (5.3 along a, 6.2 along b and 5.4 along c). The plasmon is given for light polarised along b, where the crystal conducts best. With the transitions between bands, the lowest plasmon lies at 11.61 eV, where that polarisation's ε₁ rises through zero and ε₂, with the free electrons' part, is 1.2.", "For light polarised along b, the ε₂ of the transitions between bands is already over 1 at 0.3 eV, the lowest energy that is looked at, so no onset is given. A clear window, in which it stays under 1 just above the plasmon, is looked for only where the plasmon lies under 5 eV.", "At 633 nm, by axis, ε is −22 + 13i along a, −23 + 8.7i along b and −14 + 11i along c. Depending on the polarisation, it reflects 82% along a, 87% along b and 75% along c, a contrast of 11 points by the unrounded values.", "The absorption of a small sphere of it in water has no strong, clear peak between 0.5 and 5 eV, but rises to 98 μm² per μm³ by 5 eV. The sphere's plasmon needs ε₁ near −3.5 and a small ε₂."]}, "run_times": {"this_property": ["r²SCAN single point with independent-particle optics (13 atoms, 320 k-points, 80-point k-mesh for the optics, 161 bands, k·p interpolation between the k-points): 74 s on 4 vCPUs (AMD EPYC)."]}}